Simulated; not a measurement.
{"formula": "Ba8Bi4H2O", "space_group": "I4/mmm", "property": "band gap under pressure", "method": {"name": "r²SCAN+rVV10, from cells of slightly less and more volume with the shape and atoms relaxed, at 0 K", "program": "dft", "known_error": "In our tests of r²SCAN on nine mostly stiff crystals without moments, the gap's dE/d ln V was on average 1.0 eV from the measured one and its dE/dP 7 meV per GPa, though a soft crystal's error per GPa can be many times that."}, "notes": ["The remaining notes are on the crystal's structure and ground state.", "The ground state's two gaps alone don't show whether spin–orbit coupling has inverted the bands.", "Without spin–orbit coupling, the gap in r²SCAN+rVV10 of a compound of Pb, Bi or Po can be far wider than the real one, as it is in PbTe and Bi₂Te₃.", "With spin–orbit coupling a gap in r²SCAN+rVV10 is usually too narrow, unless the bands are inverted, so it needn't be nearer the real one than the gap without."], "caution": "Some of these results are doubtful; see the notes after them.", "values": {"gap_slope_with_pressure_meV_per_GPa": -47.9, "gap_slope_with_log_volume_eV": 1.64, "least_direct_gap_slope_with_log_volume_eV": 1.64, "hydrostatic_bulk_modulus_GPa": 34.4}, "structure": {"cell": {"a": 5.225, "c": 38.235}, "sites": [["Ba", "4c", 0, 0.5, 0], ["Ba", "4d", 0, 0.5, 0.25], ["Ba", "4e", 0, 0, 0.084], ["Ba", "4e", 0, 0, 0.3403], ["Bi", "4e", 0, 0, 0.1795], ["Bi", "4e", 0, 0, 0.4328], ["O", "2a", 0, 0, 0], ["H", "4e", 0, 0, 0.271]], "relaxed_in": "r²SCAN+rVV10", "starting_structure": "a calculated one from the Materials Project"}, "ground_state": {"method": "r²SCAN+rVV10", "program": "dft", "energy_above_hull_meV_per_atom": 6, "band_gap_eV": 0.83, "band_gap_with_spin_orbit_eV": 0.33, "magnetic_order": "none"}, "notes_on_the_results": {"notes": ["With 2% less and more volume (steps of 0.02 in ln V), and the shape and atoms relaxed, the pressure changes by +0.72 and −0.66 GPa, which is a bulk modulus of 34.4 GPa. Each 1% of volume changes a by 0.33% and c by 0.34%.", "The r²SCAN+rVV10 gap changes by −34 meV when squeezed and by +32 meV when stretched, so dE/d ln V is 1.64 eV and dE/dP is −47.9 meV per GPa.", "The gap stays direct, so the least direct gap has nearly the same slope.", "Spin–orbit coupling more than halves the gap in r²SCAN+rVV10, so these values, which leave it out, may be far off."]}, "run_times": {"this_property": ["r²SCAN+rVV10 relaxation in a fixed cell, 5 runs (15 atoms, 81 k-points): from 11 s (2 steps) to 24 s (1 step) on 16 vCPUs, summing to 81 s.", "r²SCAN+rVV10 single point with band energies, 3 runs (15 atoms, 49 k-points, bands at 24 k-points): 10 to 12 s each on 16 vCPUs (AMD EPYC), summing to 32 s.", "Together these used 30 vCPU-minutes."]}}